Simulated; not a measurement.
{"formula": "CaSiN2", "space_group": "Pbca", "property": "relaxed structure and ground state", "method": {"name": "BEEF-vdW", "program": "VASP 6.6.1", "in_general": "The crystal is relaxed with density functional theory in VASP, a plane-wave PAW code, using BEEF-vdW, a nonlocal van der Waals functional that was trained on molecules, solids and surfaces, with spin. DFT starts from a learned potential's guess (PET-MAD or PET-OMat) where that lies near the starting structure, and from the starting structure too where the guess goes far. A few collinear magnetic orders are tried wherever a moment survives, and the relaxation keeps the starting symmetry unless such an order lowers it. All this is at 0 K, for perfectly ordered crystals, without zero-point energy, spin–orbit coupling or a Hubbard U. VASP gives the energies, forces and stresses, and our own optimiser moves the atoms and the cell, with the stress corrected for the finite cutoff."}, "values": {"volume_Å3_per_atom": 12.34, "density_g_per_cm3": 3.24, "formation_energy_eV_per_atom": -1.204, "band_gap_eV": 3.61, "least_direct_gap_eV": 3.61, "magnetic_order": "none"}, "structure": {"cell": {"a": 5.167, "b": 10.286, "c": 14.857}, "sites": [["Ca", "8c", 0.1549, 0.2271, 0.1878], ["Ca", "8c", 0.24, 0.5065, 0.5649], ["Si", "8c", 0.1855, 0.2299, 0.4374], ["Si", "8c", 0.2246, 0.5166, 0.812], ["N", "8c", 0.097, 0.5226, 0.2156], ["N", "8c", 0.147, 0.7251, 0.0361], ["N", "8c", 0.1978, 0.5726, 0.4093], ["N", "8c", 0.2293, 0.1802, 0.8383]], "relaxed_in": "BEEF-vdW", "starting_structure": "a measured one from the Crystallography Open Database", "before_relaxation": {"space_group": "Pbca", "cell": {"a": 5.123, "b": 10.207, "c": 14.823}, "sites": [["Ca", "8c", 0.1538, 0.2259, 0.1876], ["Ca", "8c", 0.2414, 0.5097, 0.565], ["Si", "8c", 0.1828, 0.23, 0.4372], ["Si", "8c", 0.2265, 0.5166, 0.8121], ["N", "8c", 0.0949, 0.5226, 0.2155], ["N", "8c", 0.1495, 0.7239, 0.0354], ["N", "8c", 0.1972, 0.5732, 0.409], ["N", "8c", 0.2238, 0.1798, 0.8382]]}}, "measured": ["Measured at 150 K: a = 5.123 Å, b = 10.207 Å and c = 14.823 Å (Gál et al., Inorganic Chemistry, 2004; COD 4311197). The relaxed volume is 1.9% larger. In the measured cell, the relaxed fractional coordinates put every atom within 0.04 Å of its measured place."], "notes_on_the_results": {"notes": ["Relaxed CaSiN₂: space group Pbca, 64 atoms in the primitive cell, 12.34 Å³ per atom, 3.24 g/cm³", "Neighbours: Ca1 has 8 N (4 at 2.43 to 2.50 and 4 at 2.82 to 3.14 Å), 1 Ca at 3.05 Å and 2 Si at 3.06 and 3.13 Å [2 more N at 3.71 to 3.73 Å]. Ca2 has 6 N (4 at 2.41 to 2.49 and 2 at 2.84 to 3.04 Å), 1 Si at 3.00 Å and 1 Ca at 3.05 Å [2 more N at 3.34 to 3.43 Å]. Si1 and Si2 have 4 N at 1.74 to 1.78 Å [SiN₄ tetrahedron, angles 104 to 120°]. N1 and N3 have 2 Si at 1.75 to 1.78 Å (126 to 129° apart) and 4 Ca (2 at 2.41 to 2.50 and 2 at 2.82 to 3.08 Å). N2 and N4 have 2 Si at 1.74 to 1.76 Å (131 to 136° apart) and 3 Ca (2 at 2.43 to 2.49 and 1 at 2.84 to 3.14 Å). The shortest Si–Si distance is 3.15 Å.", "Formation energy: −1.204 eV per atom, from fcc Ca (space group Fm-3m), Si (space group Fd-3m) and N₂ molecules.", "Magnetism: no moments survive from a start with parallel spins.", "Band gap (BEEF-vdW): 3.61 eV, direct, at Γ."]}, "run_times": {"this_calculation": ["The learned potential PET-MAD, first guess at the structure, which DFT may not use (64 atoms): 13 s on 4 vCPUs (Intel Xeon).", "VASP, BEEF-vdW single point, 2 runs (64 atoms): 6.0 min (6 k-points, spin-polarised, light settings) and 11 min (30 k-points) on 32 vCPUs.", "The learned potential PET-OMat, finite-difference Hessian to precondition DFT's relaxation (64 atoms): 14 s on 4 vCPUs (AMD EPYC).", "VASP, BEEF-vdW relaxation (64 atoms, 6 k-points, 4 steps): 14 min on 32 vCPUs (Intel Xeon).", "VASP, BEEF-vdW single point with band energies (64 atoms, 16 k-points, bands at 47 k-points): 22 min on 32 vCPUs (Intel Xeon).", "Together these used 28 vCPU-hours."]}}